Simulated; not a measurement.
{"material": "amorphous SiO₂/largely crystalline HfO₂ with an oxide layer of 50% Be and 50% Mg, at 10.9×10¹⁴ cations/cm²", "family": "thinner and thicker dipole layers between amorphous silica and largely crystalline hafnia", "design": {"dopant": "Be", "codopant": "Mg", "share": 50, "cations": 12}, "added_cations_1e14_per_cm2": {"Be": 5.44, "Mg": 5.44}, "method": "Learned potentials made this structure. NEP89 quenched the two films, and PET-MAD relaxed them, and then, with every mass set to 25 u, melted the middle of the stack at 5000 K, held it at 3200 K for 4.5 ps, cooled it to 1400 K in 9 ps and then to 100 K, and relaxed it. r²SCAN in our DFT code at 500 eV (PAW, Γ point, dipole correction) then relaxed it for up to 12 steps, towards 0.12 eV/Å. Atoms tagged 0 stayed where the potentials put them, and those tagged 2 moved as one body. The undoped stacks' and crystalline oxides' values were calculated beforehand in our DFT code, with the same PAW files. A threshold shift is the vacuum step of a blank, which is the same stack with a layer of HfO₂, less this stack's. The blank's layer has as many cations as this one. What HSE06 adds to the blank is taken from a blank with eight. No cell was tested for whether bonds still join the silica to the hafnia.", "check_against_measurements": {"summary": "At these doses this method failed its check, on La, Al and Y. With 4 cations their shifts from the blank were 0.165 V off (root mean square), where predicting no shift gives 0.166, and with 12 they were 0.37 V off, against 0.29. From the stack with no layer, which wasn't the check's zero, they were 0.05 and 0.20 V off. At both doses the three came out in the measured order, and differences between them were 0.04 and 0.31 V off, against 0.26 and 0.47 for predicting none. The measured values were interpolated or scaled from other doses. The other elements, and the gap, thickness and energy, are unchecked.", "properties": {}}, "limits": "There is no silicon channel, gate metal or fixed charge, and the layer was put at the interface by hand. The potentials have no explicit long-range electrostatics. PET-MAD's energies favour large dipoles more than r²SCAN's do, so it probably exaggerates differences between layers. The slab's free faces can set its gap. The melt's height is fixed by an assumed volume for each oxide, which the added thickness mostly repeats.", "zero_of_the_shifts": "The blank only adds HfO₂ to HfO₂, which should shift nothing, yet its vacuum step lies 0.41 ± 0.05 V from that of the stack with no layer, for an unknown cause. So the zero of these shifts is unsure by about that much, and those from the blank were mostly more negative than the measured ones. This layer's mean shift is negative from the blank and positive from the stack with no layer, so the calculation doesn't show which way it moves a threshold.", "cells": 128, "threshold_shift_V": {"mean": -0.399, "standard_error": 0.084}, "added_thickness_angstrom": {"mean": 1.904, "standard_error": 0.021}, "slab_gap_r2SCAN_plus_HSE06_opening_eV": {"mean": 4.863, "standard_error": 0.058}, "energy_per_cation_from_crystalline_oxide_eV": {"mean": 0.263, "standard_error": 0.02}, "single_cells_shifts_V": [1.32, 0.48, -1.81, 1.68, 0.28, 0.45, -0.3, -1.34, 0.16, 0.2, -1.12, -1.23, -0.97, 0.04, 0.09, -0.17, -0.39, 0.2, -0.6, 0.22, 1.64, -1.06, 1.3, 0.45, -1.48, -0.04, 1.08, -0.84, -0.54, -0.33, -0.63, -0.55, -0.7, -0.59, -0.51, -1.94, -1.67, 0.48, -1.01, -0.2, 0.11, -0.55, -0.67, -0.26, -0.23, -1.47, 1.0, 0.92, 0.71, -0.61, -0.45, -1.52, -0.5, -1.35, -2.04, 0.01, 1.17, -0.22, -0.13, 0.25, 0.63, 0.84, -0.41, -1.08, -0.7, -0.99, -2.52, -1.04, -2.35, -1.15, -1.21, -0.25, -2.33, -2.4, -0.76, -0.18, -0.76, 0.67, -0.46, 0.96, -0.71, -1.57, -0.25, -0.63, -0.09, -0.66, -0.16, -1.45, 0.76, 0.59, 1.77, 0.97, -1.21, -3.37, 0.49, -1.2, -0.74, -0.29, -0.14, -1.77, 0.12, -0.86, -1.34, -0.15, -1.17, -1.89, 0.25, 0.74, -0.63, 0.29, -0.8, -2.21, -0.37, -0.78, 0.2, -0.2, 0.77, 0.67, -0.99, 0.71, 0.64, 0.13, -0.39, 0.15, -0.15, -1.2, -0.04, -1.64], "report": "Means over 128 cells, each ± its standard error. Learned potentials melted, quenched and relaxed them, and r²SCAN relaxed their middles further.\nThreshold shift from the blank: −0.40 ± 0.08 V. Single cells scatter by 0.95 V, with quartiles of −1.01, −0.38 and +0.21 V.\nThat is a dipole of −0.10 ± 0.02 D for each added cation, counted positive where the hafnia's side is positive.\nFrom the stack with no layer, the shift would be +0.01 ± 0.09 V. At this dose that zero came nearer the measurements, on the three elements that were compared. The two zeros give opposite signs here.\nFormal ionic charges on the same atoms, with no electronic screening, would give −0.73 ± 0.29 V from the blank.\nIn 4 of the cells, HSE06 at fixed atoms moves the shift by −0.00 ± 0.03 V. That isn't included.\nNo measured shift was compared for Be.\nMeasured with Mg alone, in other stacks: −0.2 V (Ritzenthaler et al., ICICDT 2015) and −0.5 V (Sato et al., VLSI Symposium 2008), both at unknown doses.\nBe: effective coordination number 3.3, with Be–O bonds of 1.58 Å. Of its oxygens, 47% also bind Si and 54% Hf. Its depths have a standard deviation of 2.1 Å.\nMg: effective coordination number 4.2, with Mg–O bonds of 2.02 Å. Of its oxygens, 53% also bind Si and 53% Hf. Its depths have a standard deviation of 2.1 Å.\nAgainst the stack with no layer, Si–O–Si bridges change by −4.0 ± 0.2 a cell, and oxygens on just one Si by +8.0 ± 0.4. Against the blank, whose HfO₂ itself opens about two bridges, they change by −1.6 ± 0.2 and +3.2 ± 0.4.\nThickness added to the stack with no layer: +1.90 ± 0.02 Å. The melt was held 1.93 Å taller, by an assumed 17.7 Å³ for each added cation with its oxygen, so this thickness mostly repeats an input.\nGap of the whole slab: 4.86 ± 0.06 eV, against 5.10 in the blank. It is r²SCAN's mean of 3.80 eV, plus the 1.06 eV that HSE06 adds in 4 of the cells.\nIn r²SCAN the highest filled state lies 94% on O, with 26% in the two unmelted outer layers. In r²SCAN the lowest empty state lies 47% on Hf, 45% on O, 5% on Si, with 66% in the two unmelted outer layers. A state's shares are as our DFT code divides it among the atoms, and another division would give other shares.\nEnergy to take in a cation from BeO (space group 186, relaxed in r²SCAN in VASP) and MgO (space group 225, relaxed in r²SCAN in VASP): +0.26 ± 0.02 eV. It includes what the fast quench leaves in the glass.\nThe blank's layer has as many cations as this one. What HSE06 adds to the blank is taken from a blank with eight. No cell was tested for whether bonds still join the silica to the hafnia.\nr²SCAN's root mean square force on the melted atoms was 0.18 eV/Å before it relaxed them. The largest force left in a cell has a median of 0.10 eV/Å, and is at most 1.67.", "run_times": ["melt and quench of 2 cells with the learned potential PET-MAD, 64 runs (168 atoms): 2,767 to 6,503 s each on 4 vCPUs (AMD EPYC, Intel Xeon).", "r²SCAN relaxation in our DFT code, 128 runs (168 atoms): 121 to 727 s each on 16 vCPUs (AMD EPYC, Intel Xeon).", "HSE06 single point in our DFT code, 4 runs (168 atoms): 395 to 955 s each on 16 vCPUs (AMD EPYC, Intel Xeon)."]}